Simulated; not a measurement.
{"material": "amorphous Al₀.₅Si₀.₅N₁.₁₇ on monolayer MoTe₂", "family": "amorphous insulators on monolayer channels", "design": {"channel": "MoTe2", "host": "Al", "guest": "Si", "share": 0.5, "nitrogen": 1}, "what": "one cell of amorphous Al₀.₅Si₀.₅N₁.₁₇", "formula": "Al30N70Si30", "method": "Quenched from the melt with the learned potential PET-MAD, which also gave the vibrations, and relaxed with its cell in r²SCAN (our DFT code). The gap with vibrations is from one snapshot, so its difference from the gap at rest is noisy. A gap is at Γ. It passes over one filled level for every 20 anions, and up to as many empty ones that are spread over fewer than ten atoms. The optical permittivity is from r²SCAN in VASP.", "check_against_measurements": {"summary": "This method failed its check, against 20 barriers for holes by photoemission on MoS₂ and WS₂ of one or more layers. A change of insulator was 1.31 eV off (root mean square), where 0.5 was allowed and predicting no change gives 1.28. The values were 1.0 eV off, and the worst, one each of TiO₂ and ZnO, 2.5 eV. Three changes of channel on silica were 0.95 eV off, against 0.57. Six conduction edges by internal photoemission were from 0.4 eV too low to 1.4 eV too high. These figures are from before hydrogen was tethered to the anions in the melt. The channel's gap, which the barrier for electrons subtracts, is unchecked, as are the density, the permittivity and the bonds.", "properties": {}}, "caveats": ["By our own rule, a cell is partly crystallised if its cations' strongest Bragg peak is over half a perfect crystal's. Glassy ones have 0.15 to 0.4 of it, and some lie between.", "The hybrid's gaps of these glasses can miss those of real films by about 2 eV either way. Silica's is 9.9 eV against a measured 8.9 (Afanas'ev and Stesmans, 2000)."], "quench_ps": 13.8, "partly_crystallised": false, "density_g_cm3": 2.876, "optical_permittivity_zz": 4.012, "gap_ev": {"r2scan": 3.075, "hse06": 3.881, "dielectric_dependent_pbe0": 4.616, "dielectric_dependent_pbe0_with_vibrations": 4.263}, "cations": {"Al": {"anions_around": 4.0, "median_bond_angstrom": 1.901}, "Si": {"anions_around": 4.0, "median_bond_angstrom": 1.739}}, "largest_force_left_ev_angstrom": 0.033, "structure_from_learned_potential": {"lattice_angstrom": [[11.541, 0.0, 0.0], [0.0, 11.541, 0.0], [0.0, 0.0, 11.541]], "sites_fractional": [["Si", 0.7661, 0.6782, 0.4302], ["N", 0.3714, 0.9241, 0.057], ["N", 0.9265, 0.0072, 0.9017], ["Al", 0.1576, 0.5539, 0.392], ["Al", 0.833, 0.7884, 0.6577], ["Al", 0.6279, 0.0556, 0.3237], ["N", 0.0201, 0.279, 0.5914], ["N", 0.1364, 0.0232, 0.1095], ["Si", 0.7457, 0.2792, 0.7275], ["N", 0.8136, 0.5582, 0.5036], ["N", 0.1288, 0.2715, 0.3448], ["Al", 0.9155, 0.4818, 0.3134], ["N", 0.155, 0.8064, 0.9777], ["N", 0.5539, 0.7265, 0.9558], ["Si", 0.0183, 0.9878, 0.189], ["N", 0.0672, 0.8683, 0.2805], ["N", 0.5431, 0.2539, 0.1046], ["N", 0.7121, 0.8843, 0.9484], ["Al", 0.3176, 0.0768, 0.3178], ["N", 0.5819, 0.4459, 0.4603], ["N", 0.0125, 0.6819, 0.1486], ["N", 0.7352, 0.3389, 0.0493], ["Si", 0.6893, 0.6029, 0.2095], ["N", 0.208, 0.4024, 0.7735], ["Si", 0.4522, 0.2092, 0.2066], ["Si", 0.2094, 0.1518, 0.0752], ["N", 0.8285, 0.153, 0.717], ["Al", 0.1984, 0.8586, 0.3812], ["N", 0.9724, 0.5345, 0.7244], ["N", 0.3461, 0.6448, 0.9075], ["Al", 0.3564, 0.0105, 0.9232], ["N", 0.4975, 0.0168, 0.8466], ["Al", 0.8903, 0.6725, 0.0382], ["Si", 0.0898, 0.1688, 0.6649], ["Si", 0.4888, 0.9199, 0.5153], ["Si", 0.689, 0.21, 0.1192], ["N", 0.6568, 0.6639, 0.3391], ["Si", 0.699, 0.4716, 0.5465], ["Al", 0.6333, 0.8024, 0.0692], ["N", 0.2129, 0.4828, 0.2473], ["Si", 0.9472, 0.1104, 0.804], ["Al", 0.3008, 0.6179, 0.2479], ["Al", 0.611, 0.1071, 0.8959], ["N", 0.9863, 0.7428, 0.6337], ["Si", 0.8362, 0.1111, 0.3202], ["N", 0.1408, 0.5419, 0.0031], ["N", 0.1464, 0.4591, 0.5191], ["Si", 0.2805, 0.0439, 0.5739], ["Al", 0.2237, 0.2338, 0.8203], ["N", 0.1306, 0.2731, 0.107], ["N", 0.425, 0.3193, 0.3157], ["N", 0.9617, 0.1218, 0.2408], ["N", 0.8592, 0.5288, 0.9876], ["Si", 0.4842, 0.4847, 0.5705], ["N", 0.7713, 0.9734, 0.3161], ["Al", 0.2246, 0.8851, 0.1256], ["Si", 0.0351, 0.2556, 0.2225], ["Al", 0.2191, 0.5395, 0.8672], ["Si", 0.8107, 0.9866, 0.9966], ["Al", 0.4071, 0.2663, 0.4717], ["Al", 0.9697, 0.586, 0.5517], ["Al", 0.1115, 0.4375, 0.1151], ["N", 0.0092, 0.0448, 0.6714], ["N", 0.3216, 0.8801, 0.8232], ["Si", 0.1397, 0.6767, 0.0653], ["Al", 0.2718, 0.452, 0.6243], ["N", 0.6374, 0.2431, 0.8235], ["N", 0.2311, 0.1449, 0.6757], ["N", 0.6017, 0.5492, 0.6472], ["N", 0.4038, 0.9685, 0.6211], ["Si", 0.8725, 0.069, 0.6005], ["Al", 0.0451, 0.3862, 0.7375], ["N", 0.7412, 0.6992, 0.7687], ["N", 0.3055, 0.9248, 0.2773], ["N", 0.864, 0.7642, 0.3558], ["Si", 0.8731, 0.2845, 0.5166], ["Al", 0.0373, 0.8998, 0.5903], ["Al", 0.4943, 0.5898, 0.903], ["Si", 0.3626, 0.6717, 0.4669], ["N", 0.3383, 0.1255, 0.4626], ["N", 0.1759, 0.9432, 0.52], ["N", 0.715, 0.097, 0.0245], ["Si", 0.2487, 0.7602, 0.8568], ["Si", 0.8423, 0.4362, 0.0991], ["N", 0.4557, 0.7913, 0.4617], ["N", 0.7532, 0.7219, 0.1306], ["Al", 0.512, 0.47, 0.3212], ["N", 0.9665, 0.3877, 0.1809], ["Si", 0.677, 0.3652, 0.9], ["N", 0.4894, 0.0664, 0.2479], ["N", 0.5643, 0.4558, 0.9279], ["Si", 0.4318, 0.9366, 0.1925], ["Si", 0.996, 0.7287, 0.2928], ["N", 0.9327, 0.3694, 0.4188], ["N", 0.5577, 0.8098, 0.7292], ["Si", 0.6316, 0.6954, 0.658], ["N", 0.2737, 0.147, 0.9425], ["Al", 0.574, 0.4097, 0.0788], ["N", 0.4231, 0.6033, 0.3438], ["N", 0.1696, 0.6675, 0.775], ["Al", 0.2587, 0.3251, 0.2643], ["N", 0.9485, 0.7324, 0.886], ["N", 0.8558, 0.1428, 0.4719], ["Al", 0.5207, 0.7328, 0.3251], ["Si", 0.6484, 0.7908, 0.8537], ["N", 0.7943, 0.506, 0.2214], ["N", 0.9041, 0.9185, 0.1047], ["N", 0.5264, 0.8235, 0.1912], ["N", 0.0488, 0.225, 0.8056], ["N", 0.2307, 0.6987, 0.4008], ["N", 0.8553, 0.928, 0.5775], ["N", 0.0106, 0.6024, 0.3789], ["N", 0.6034, 0.9904, 0.4687], ["Al", 0.7421, 0.9061, 0.4654], ["Al", 0.8408, 0.545, 0.8305], ["N", 0.3683, 0.5816, 0.5819], ["Al", 0.4002, 0.7595, 0.03], ["Al", 0.0052, 0.8696, 0.9523], ["N", 0.7118, 0.7605, 0.5451], ["Al", 0.8126, 0.8444, 0.2262], ["N", 0.7548, 0.336, 0.5878], ["N", 0.7845, 0.399, 0.806], ["N", 0.3077, 0.1794, 0.1906], ["Si", 0.0244, 0.6744, 0.768], ["N", 0.272, 0.7185, 0.1344], ["N", 0.4023, 0.3622, 0.5926], ["Si", 0.0732, 0.3423, 0.4612], ["N", 0.5646, 0.5248, 0.1783], ["Si", 0.4481, 0.9146, 0.7529], ["N", 0.7189, 0.1856, 0.2643]]}, "structure_after_r2scan": {"lattice_angstrom": [[11.992, 0.055, 0.027], [0.055, 11.064, -0.024], [0.027, -0.024, 11.456]], "sites_fractional": [["Si", 0.7646, 0.6872, 0.424], ["N", 0.3633, 0.9298, 0.0564], ["N", 0.9277, 0.0146, 0.9128], ["Al", 0.1593, 0.5477, 0.3962], ["Al", 0.8252, 0.8005, 0.6674], ["Al", 0.6267, 0.064, 0.3211], ["N", 0.0306, 0.2729, 0.5899], ["N", 0.1305, 0.0255, 0.1154], ["Si", 0.7549, 0.2843, 0.7274], ["N", 0.8126, 0.554, 0.485], ["N", 0.1433, 0.2341, 0.3412], ["Al", 0.9114, 0.4838, 0.3231], ["N", 0.1531, 0.8109, 0.9777], ["N", 0.5532, 0.7257, 0.9539], ["Si", 0.0157, 0.9827, 0.1935], ["N", 0.0645, 0.8685, 0.2909], ["N", 0.545, 0.2581, 0.1144], ["N", 0.7062, 0.8965, 0.9387], ["Al", 0.2598, 0.0953, 0.3188], ["N", 0.587, 0.4348, 0.4517], ["N", 0.018, 0.6764, 0.1505], ["N", 0.731, 0.3442, 0.0497], ["Si", 0.6901, 0.6076, 0.2098], ["N", 0.2135, 0.4034, 0.7637], ["Si", 0.4486, 0.2038, 0.2054], ["Si", 0.2069, 0.1532, 0.0704], ["N", 0.8545, 0.1737, 0.7217], ["Al", 0.1998, 0.8554, 0.3777], ["N", 0.9737, 0.534, 0.7168], ["N", 0.3437, 0.6457, 0.9051], ["Al", 0.361, 0.0149, 0.9207], ["N", 0.499, 0.0134, 0.8504], ["Al", 0.893, 0.6784, 0.045], ["Si", 0.0908, 0.1569, 0.6661], ["Si", 0.4591, 0.9598, 0.4889], ["Si", 0.6862, 0.2144, 0.1263], ["N", 0.6565, 0.6838, 0.3348], ["Si", 0.7018, 0.4658, 0.5346], ["Al", 0.6268, 0.8084, 0.0671], ["N", 0.2066, 0.481, 0.246], ["Si", 0.954, 0.1172, 0.8128], ["Al", 0.2974, 0.6181, 0.2534], ["Al", 0.6255, 0.0827, 0.8973], ["N", 0.9759, 0.7542, 0.6345], ["Si", 0.832, 0.1089, 0.3291], ["N", 0.1409, 0.5378, 0.9967], ["N", 0.1798, 0.4294, 0.5023], ["Si", 0.2832, 0.0357, 0.58], ["Al", 0.2252, 0.2356, 0.8155], ["N", 0.1197, 0.2698, 0.1011], ["N", 0.4201, 0.3154, 0.3185], ["N", 0.953, 0.1174, 0.2444], ["N", 0.8643, 0.5306, 0.9896], ["Si", 0.4941, 0.4771, 0.5665], ["N", 0.7609, 0.9701, 0.3348], ["Al", 0.2243, 0.8885, 0.1208], ["Si", 0.0314, 0.2472, 0.2179], ["Al", 0.2212, 0.5401, 0.8625], ["Si", 0.8126, 0.9864, 0.0025], ["Al", 0.4227, 0.2485, 0.471], ["Al", 0.9538, 0.5969, 0.5498], ["Al", 0.1037, 0.4384, 0.1147], ["N", 0.0074, 0.0301, 0.6726], ["N", 0.3221, 0.8849, 0.8185], ["Si", 0.1412, 0.6748, 0.0653], ["Al", 0.2886, 0.4402, 0.6161], ["N", 0.6561, 0.227, 0.8229], ["N", 0.2281, 0.1432, 0.6706], ["N", 0.609, 0.5433, 0.6372], ["N", 0.4044, 0.9692, 0.6244], ["Si", 0.8711, 0.0678, 0.6127], ["Al", 0.0574, 0.3872, 0.7282], ["N", 0.7416, 0.6966, 0.7698], ["N", 0.2919, 0.9362, 0.2725], ["N", 0.8676, 0.7547, 0.3462], ["Si", 0.8907, 0.2829, 0.52], ["Al", 0.0662, 0.8878, 0.606], ["Al", 0.4882, 0.5893, 0.8961], ["Si", 0.3679, 0.677, 0.464], ["N", 0.3517, 0.0964, 0.4546], ["N", 0.184, 0.9369, 0.5226], ["N", 0.7169, 0.0945, 0.0376], ["Si", 0.2482, 0.7663, 0.8579], ["Si", 0.8415, 0.4369, 0.1017], ["N", 0.4448, 0.8116, 0.4443], ["N", 0.7483, 0.7292, 0.1256], ["Al", 0.512, 0.4642, 0.3172], ["N", 0.9642, 0.387, 0.1844], ["Si", 0.6735, 0.3622, 0.8972], ["N", 0.4981, 0.062, 0.2378], ["N", 0.5576, 0.4498, 0.923], ["Si", 0.4203, 0.9429, 0.194], ["Si", 0.9976, 0.7264, 0.2957], ["N", 0.9557, 0.3613, 0.4159], ["N", 0.5566, 0.8007, 0.7292], ["Si", 0.6368, 0.6923, 0.6558], ["N", 0.2718, 0.1499, 0.9391], ["Al", 0.5757, 0.4138, 0.076], ["N", 0.424, 0.6018, 0.3401], ["N", 0.165, 0.6774, 0.7727], ["Al", 0.2637, 0.3285, 0.2668], ["N", 0.9483, 0.7352, 0.8859], ["N", 0.8673, 0.1358, 0.4778], ["Al", 0.5164, 0.735, 0.3181], ["Si", 0.6448, 0.7884, 0.8517], ["N", 0.7962, 0.5105, 0.2255], ["N", 0.9033, 0.9119, 0.1093], ["N", 0.506, 0.8151, 0.1768], ["N", 0.0601, 0.2226, 0.8063], ["N", 0.2356, 0.6929, 0.402], ["N", 0.7921, 0.952, 0.6269], ["N", 0.0173, 0.6011, 0.3909], ["N", 0.5837, 0.0209, 0.4683], ["Al", 0.707, 0.9285, 0.4971], ["Al", 0.8396, 0.5543, 0.8329], ["N", 0.3809, 0.5785, 0.5777], ["Al", 0.4042, 0.7602, 0.0408], ["Al", 0.0072, 0.8728, 0.9555], ["N", 0.7133, 0.7624, 0.545], ["Al", 0.8047, 0.8458, 0.2332], ["N", 0.7696, 0.3364, 0.5833], ["N", 0.7714, 0.4131, 0.8043], ["N", 0.3074, 0.184, 0.1818], ["Si", 0.0241, 0.6771, 0.7682], ["N", 0.2676, 0.7162, 0.1341], ["N", 0.4184, 0.3484, 0.5941], ["Si", 0.0901, 0.3224, 0.4577], ["N", 0.5708, 0.5297, 0.1798], ["Si", 0.4502, 0.9108, 0.7516], ["N", 0.7221, 0.1918, 0.2706]]}, "run_times": ["r²SCAN and HSE06 on the channel in our DFT code, 2 runs (3 to 12 atoms): 17 to 235 s each on 16 vCPUs (AMD EPYC, Intel Xeon).", "melt, quench and vibrations of the glass with PET-MAD, 6 runs (130 atoms): 1,259 to 3,785 s each on 4 vCPUs (AMD EPYC, Intel Xeon).", "r²SCAN relaxation of the glass in our DFT code, 5 runs (130 atoms): 117 to 394 s each on 16 vCPUs (AMD EPYC, Intel Xeon).", "levels of the glass in our DFT code, once with HSE06 and twice with dielectric-dependent PBE0, 5 runs (130 atoms): 137 to 277 s each on 16 vCPUs (AMD EPYC, Intel Xeon).", "r²SCAN relaxation of the glass in our DFT code, with no result: 255 s on 16 vCPUs (Intel Xeon).", "melt and quench of the film with PET-MAD, 16 runs (197 atoms): 2,802 to 4,890 s each on 4 vCPUs (AMD EPYC).", "relaxation of the sheet on the film with PET-MAD and D3, 16 runs (233 atoms): 451 to 1,094 s each on 4 vCPUs (AMD EPYC).", "r²SCAN+rVV10 relaxation of the stack in our DFT code, 16 runs (233 atoms): 116 to 344 s each on 16 vCPUs (AMD EPYC, Intel Xeon)."]}